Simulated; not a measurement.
{"formula": "CaLaAu2Sb2", "space_group": "P6_3/mmc", "property": "plasma frequency and Fermi velocity", "method": {"name": "r²SCAN+rVV10", "program": "The DFT code and BoltzTraP2 26.3.1", "known_error": "In our tests on 28 metals, its plasma frequencies missed the measured ones by 13% in the median and were mostly too high, most of all in the magnets Fe and FeSn, at 1.7 and 2.6 times the measured."}, "notes": ["BoltzTraP2 interpolated the bands from 400 irreducible k-points. The sums over the Fermi surface are at 300 K, without spin–orbit coupling. The plasma frequency is Drude's, unscreened. All electrons are taken to have one mean free path λ, which isn't calculated. Correlations that make electrons heavier are left out."], "values": {"plasma_frequency_eV": 2.43, "rms_fermi_velocity_1e5_m_per_s": 4.21, "resistivity_times_mean_free_path_1e-16_ohm_m2": 38.1, "lowest_plasma_frequency_eV": 2.23, "highest_plasma_frequency_eV": 2.52, "resistivity_times_mean_free_path_along_best_axis_1e-16_ohm_m2": 35.4, "resistivity_times_mean_free_path_along_worst_axis_1e-16_ohm_m2": 44.7}, "structure": {"cell": {"a": 4.616, "c": 16.989}, "sites": [["Ca", "2a", 0, 0, 0], ["La", "2b", 0, 0, 0.25], ["Au", "4f", "1/3", "2/3", 0.1486], ["Sb", "4f", "1/3", "2/3", 0.613]], "relaxed_in": "r²SCAN+rVV10", "starting_structure": "a calculated one, made by putting other elements into a structure from the Materials Project or the Crystallography Open Database and relaxing it with the learned potential PET-OMat"}, "ground_state": {"method": "r²SCAN+rVV10", "program": "dft", "energy_above_hull_meV_per_atom": 20, "magnetic_order": "none"}, "notes_on_the_results": {"notes": ["The plasma frequency is 2.52 eV in the ab plane and 2.23 along c, with a root mean square of 2.43. On their own k-mesh, these sums have 0.33 states per eV and atom at the Fermi level.", "The resistivity times λ is 35.4 × 10⁻¹⁶ Ω m² in the ab plane and 44.7 along c, with a harmonic mean of 38.1."]}, "run_times": {"this_property": ["r²SCAN+rVV10 single point with band energies, 7 runs (12 atoms, 243 k-points): from 12 s (bands at 28 k-points) to 30 s (bands at 320 k-points) on 16 vCPUs (AMD EPYC), summing to 2.7 min.", "BoltzTraP2, band interpolation and Boltzmann transport, 4 runs (12 atoms, 8 bands): from 3 s (28 irreducible k-points) to 5 s (400 irreducible k-points) on 4 vCPUs (AMD EPYC), summing to 14 s.", "Together these used 44 vCPU-minutes."]}}